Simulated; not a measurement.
{"formula": "Rb2MnSiTe4", "space_group": "I-42m", "property": "magnetic ground state among collinear orders", "method": {"name": "r²SCAN+rVV10", "program": "dft", "known_error": "On insulators without a U in our tests, it told rightly whether a magnet has a net moment or is an antiferromagnet in 124 of 135, missed measured ordered moments by 0.4 μB on average, and gave an order to 9 of 22 that really have none. Its competing phases and elements may have used any of our builds. Put on one zero, their energies agreed within 0.13 meV per atom in nine of ten, but about one magnetic run in fifty ended in another state."}, "notes": ["The moments are spins alone, and a site's is that within a sphere whose radius is about 0.4 of its atom's shortest bond.", "The values with spin–orbit coupling rest on a further run, with no atom moved and the spins started along c. All the others leave it out.", "Without a U, the gap in r²SCAN+rVV10 of a compound with moments on an open d shell can be several times too narrow.", "With spin–orbit coupling a gap in r²SCAN+rVV10 is usually too narrow, so it needn't be nearer the real one than the gap without."], "caution": "Some of these results are doubtful; see the notes after them.", "values": {"magnetic_order": "antiferromagnetic", "kind_of_order_is_decided_in_this_method": true, "net_moment_μB_per_formula_unit": 0.0, "site_moments_μB": {"Mn": [4.42, -4.42]}, "with_spin_orbit": {"sizes_of_spin_moments_μB": {"Mn": 4.41}}, "without_it_on_the_same_k_points": {"sizes_of_spin_moments_μB": {"Mn": 4.42}}, "list_of_orders": [{"order": "the ground state's order (spins opposed in all of the Mn–Mn pairs at 7.07 Å and half at 7.12 Å)", "energy_meV_per_magnetic_atom": -11.0}, {"order": "spins opposed in none of the Mn–Mn pairs at 7.07 Å and all at 7.12 Å", "energy_meV_per_magnetic_atom": -6.2}, {"order": "spins opposed in none of the Mn–Mn pairs at 7.07 Å and half at 7.12 Å", "energy_meV_per_magnetic_atom": -3.4}, {"order": "parallel spins", "energy_meV_per_magnetic_atom": 0}]}, "structure": {"cell": {"a": 8.75, "c": 7.066}, "sites": [["Rb", "4c", 0, 0.5, 0], ["Mn", "2a", 0, 0, 0], ["Si", "2b", 0, 0, 0.5], ["Te", "8i", 0.1599, 0.1599, 0.2741]], "relaxed_in": "r²SCAN+rVV10", "starting_structure": "a calculated one from the Alexandria database"}, "ground_state": {"method": "r²SCAN+rVV10", "program": "dft", "energy_above_hull_meV_per_atom": 2}, "notes_on_the_results": {"notes": ["By their coarse meshes of k-points, the list's energies can be several meV off.", "Spins are opposed in all of the Mn–Mn pairs at 7.07 Å and in half at 7.12 Å. The spins form alternating (101) layers, 5.5 Å apart. With its spins parallel, the net moment is 5.00 μB per formula unit, which counts the spin outside the spheres too.", "This is the lowest state found from four collinear starts. The list's distances and energies, per Mn, are from rougher runs with fewer k-points, on the structure relaxed from parallel spins. With the full k-points, and relaxed only where that promised a gain, this state lies 10.7 meV per Mn below parallel spins. Relaxing this order promised next to no gain, so its structure is the one to which the parallel start relaxed."]}}